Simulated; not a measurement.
{"material": "amorphous Co₇₂B₂₈", "nominal_atomic_percent": {"B": 28.0, "Co": 72.0}, "how_its_cells_were_made": "The learned potential PET-OMat-S 1.0 cooled 4 melts of about 100 atoms (starting temperature 2500 to 2700 K) at 68 to 74 K/ps, with its pressure corrected to DFT's, to 45% of their starting temperature, and then to 300 K in a few ps. VASP, in r²SCAN at one k-point, with collinear spin from a ferromagnetic start, then relaxed each glass's atoms and volume at 0 K. So fast a quench leaves more disorder than a real glass has, and the composition may really crystallise or unmix.", "cell": "Number 3 of 4. One cell's values scatter about the glass's.", "atoms_in_the_cell": {"B": 28, "Co": 72}, "structure": {"method": "A learned potential's quench, relaxed in r²SCAN by VASP.", "cubic_cell_side_angstrom": 9.745, "positions_angstrom": {"B": [[6.11, 7.04, 5.72], [5.74, 3.37, 7.39], [2.1, 6.77, 5.79], [9.61, 1.09, 8.58], [8.34, 5.09, 8.53], [0.48, 3.41, 1.83], [9.31, 3.56, 5.67], [7.18, 4.12, 3.41], [2.23, 0.06, 0.3], [5.87, 6.9, 7.53], [8.32, 1.5, 3.04], [8.46, 8.23, 0.41], [7.74, 7.04, 4.74], [1.95, 5.79, 0.9], [6.07, 9.65, 8.89], [7.18, 0.92, 1.77], [3.09, 2.0, 7.54], [9.34, 6.38, 3.82], [4.28, 5.76, 8.23], [8.94, 0.27, 5.45], [4.3, 4.54, 4.74], [4.55, 8.03, 3.01], [2.52, 5.11, 4.28], [2.91, 8.33, 5.53], [5.37, 3.96, 3.3], [7.76, 4.35, 0.28], [2.42, 1.3, 4.33], [1.13, 6.11, 7.04]], "Co": [[1.44, 7.31, 3.98], [0.16, 7.13, 1.5], [0.12, 4.52, 7.35], [3.81, 6.65, 4.62], [1.69, 8.07, 7.45], [0.79, 5.09, 5.09], [3.93, 8.95, 1.25], [4.12, 2.44, 3.96], [2.77, 1.34, 2.16], [2.15, 5.45, 8.67], [1.68, 0.66, 7.93], [6.42, 2.29, 2.96], [6.24, 4.54, 1.57], [5.81, 1.09, 5.4], [9.61, 6.82, 8.59], [8.81, 2.88, 8.85], [2.84, 4.96, 6.44], [7.49, 8.65, 5.87], [9.61, 1.88, 6.72], [5.51, 8.99, 7.09], [6.45, 2.83, 9.29], [7.62, 3.71, 6.98], [4.17, 2.99, 6.21], [8.92, 9.59, 1.88], [8.14, 5.05, 4.87], [2.99, 9.2, 3.75], [1.91, 3.18, 3.43], [7.38, 1.08, 7.3], [3.71, 4.84, 2.75], [1.24, 9.58, 5.56], [9.23, 8.57, 4.0], [5.41, 6.8, 1.79], [4.47, 3.02, 1.43], [3.24, 1.72, 9.6], [8.01, 1.98, 4.99], [6.01, 5.87, 3.99], [7.39, 8.17, 8.42], [6.18, 3.5, 5.11], [5.14, 8.6, 4.83], [5.04, 1.47, 7.89], [8.48, 5.19, 2.31], [0.1, 4.76, 0.27], [9.29, 9.2, 7.36], [7.64, 6.41, 0.39], [1.13, 5.23, 2.64], [8.32, 2.77, 1.43], [2.44, 7.6, 9.69], [0.72, 1.6, 0.66], [9.6, 7.23, 5.92], [1.82, 2.64, 5.78], [3.51, 0.58, 6.01], [4.02, 5.46, 0.48], [6.22, 5.14, 8.72], [7.67, 6.22, 6.96], [2.28, 3.71, 0.97], [1.44, 9.07, 2.05], [7.93, 0.64, 9.61], [9.33, 3.35, 3.6], [7.15, 9.66, 3.68], [7.65, 7.37, 2.65], [4.99, 0.43, 2.96], [4.07, 3.73, 8.54], [2.93, 7.01, 2.23], [6.56, 8.75, 1.11], [5.28, 5.25, 6.45], [3.83, 7.29, 7.07], [3.75, 9.34, 8.61], [1.55, 3.06, 8.41], [5.11, 7.48, 9.28], [0.48, 1.06, 3.66], [5.45, 1.06, 0.67], [0.44, 9.04, 9.54]]}}, "density": {"method": "The volume that VASP's r²SCAN gave after the learned potential's quench.", "known_error": "Against 31 measured amorphous metals it was 3% high on average, and its root-mean-square error in a change was 9%.", "g_per_cm3": 8.16}}